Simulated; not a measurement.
{"formula": "EuMg5Bi2Sb2", "space_group": "P-3m1", "property": "Mössbauer parameters", "of": {"nucleus": "151Eu"}, "method": {"name": "r²SCAN+rVV10", "program": "dft", "known_error": "In our tests its isomer shifts missed 26 measured ones by 1.3 mm/s on average, of a range of 14."}, "notes": ["The parameters are for atoms at rest. Velocities are for the γ ray of 21.54 keV. The coupling is eQVzz, for the ground level's tabulated quadrupole moment Q of +903 mb (Stone, IAEA, INDC(NDS)-0833, 2021).", "The isomer shift is against EuF₃, from the density at the nucleus by a straight line that is fitted to the measured shifts of 26 sites. It spreads the shifts of Eu(II) about half as widely again as they are measured. For Eu(III) it has held only in oxides and a fluoride. Beside Cl and Br, r²SCAN left that ion partly divalent, and its shift 4 mm/s too low. We haven't compared this nucleus's calculated couplings with measured ones.", "Spin–orbit coupling is left out, which can move the gradients at and beside Eu, Bi and Sb. In our tests it moved some heavy elements' by next to nothing, and Bi's in Bi₂Se₃ by over half.", "The gradients are those of the magnetic state, whose order, uneven filling of the orbitals or slight distortion can give a site a gradient or an asymmetry that the structure's symmetry forbids.", "In a metal, Eu that is really trivalent or of intermediate valence can come out too nearly divalent, with a shift that is several mm/s too low.", "The remaining notes are on the crystal's structure and ground state.", "r²SCAN can make the volume of a compound of divalent Eu 5% too small."], "caution": "The crystal's structure or ground state is in some doubt; see the notes after the results.", "values": {"sites": {"Eu": {"isomer_shift_mm_per_s": -11.9, "quadrupole_coupling_mm_per_s": -0.14, "Vzz_1e21_V_per_m2": -0.113, "asymmetry": 0, "Vzz_axis": "along c"}}}, "structure": {"cell": {"a": 4.664, "c": 15.036}, "sites": [["Eu", "1a", 0, 0, 0], ["Mg", "1b", 0, 0, 0.5], ["Mg", "2d", "1/3", "2/3", 0.1907], ["Mg", "2d", "1/3", "2/3", 0.6795], ["Bi", "2d", "1/3", "2/3", 0.3907], ["Sb", "2d", "1/3", "2/3", 0.8718]], "relaxed_in": "r²SCAN+rVV10", "starting_structure": "a calculated one, made by putting other elements into a structure from the Materials Project or the Crystallography Open Database and relaxing it with the learned potential PET-OMat"}, "ground_state": {"method": "r²SCAN+rVV10", "program": "dft", "energy_above_hull_meV_per_atom": 0, "magnetic_order": "ferromagnetic", "kind_of_order_is_decided_in_this_method": false}, "notes_on_the_results": {"notes": ["No hyperfine field is given, since in our tests at Eu and Gd its contact part was 3 to 8 times the whole measured field.", "The remaining notes are on the crystal's structure and ground state.", "The magnetic order is undecided, since the lowest states are too close to rank with confidence.", "r²SCAN puts europium's filled 4f states too high, which often closes a gap, and then makes its magnetic order unreliable. In that functional the crystal's electrons nearly fill whole bands, so the real one may well be a semiconductor.", "Spin–orbit coupling takes the ground state's density of states at the Fermi level from 0.06 to 0.20 per eV per atom.", "r²SCAN+rVV10 can choose the wrong magnetic order in a metal."]}, "run_times": {"this_property": ["r²SCAN+rVV10 single point with electric field gradients, 2 runs (10 atoms, spin-polarised): 95 s (960 k-points) and 2.1 min (1,800 k-points) on 16 vCPUs (Intel Xeon)."]}}